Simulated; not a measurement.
{"formula": "La2NiRh3Sb4", "space_group": "P-4m2", "property": "relaxed structure and formation energy", "method": {"name": "r²SCAN", "program": "dft", "known_error": "On compounds other than oxides and halides in our tests, it missed measured formation enthalpies by 0.06 eV per atom and volumes by 1.6% on average. Its competing phases and elements may have used any of our builds. Put on one zero, their energies agreed within 0.13 meV per atom in nine of ten, but about one magnetic run in fifty ended in another state."}, "notes": ["A learned potential took the relaxation's first steps, and DFT finished it. No distortion of lower symmetry was looked for, except any that an order of spins or orbitals brings, so the crystal may be unstable against one.", "The values with spin–orbit coupling rest on a further run, with no atom moved. All the others leave it out.", "The hull is built from a list of measured and predicted phases of these elements, in the same method. Most of those were relaxed by a learned potential and then loosely by DFT, which in a few left the potential's cell as it was.", "In our tests the cohesive energies of 22 transition metals missed by 0.4 eV per atom on average, and a compound carries its elements' errors in proportion.", "The states at the Fermi level are averaged over about 0.1 eV.", "A label such as Rh1 counts that element's sites, in the structure's order.", "The formation energy is relative to double hcp La, ferromagnetic fcc Ni, fcc Rh and rhombohedral Sb.", "Our list of phases has no other structure of this formula, so none was compared."], "values": {"formation_energy_eV_per_atom": -0.88, "energy_above_hull_meV_per_atom": 13, "cohesive_energy_eV_per_atom": 4.78, "band_gap_eV": 0.0, "states_at_fermi_level_per_eV_per_atom": 0.62, "unenhanced_sommerfeld_coefficient_mJ_per_K2_per_mol_of_atoms": 1.46, "density_g_per_cm3": 8.73, "volume_Å3_per_atom": 21.55, "magnetic_order": "none", "formation_energy_with_spin_orbit_eV_per_atom": -0.876, "band_gap_with_spin_orbit_eV": 0.0, "states_at_fermi_level_with_spin_orbit_per_eV_per_atom": 0.62, "dimensions_of_bonding": 3, "is_polar": false, "nearest_neighbours_Å": {"Rh–Sb": 2.61, "Ni–Sb": 2.62, "La–Ni": 3.38}, "neighbours": {"La": "2 Ni at 3.38 Å, 6 Rh (2 at 3.38 and 4 at 3.52 Å) and 8 Sb (4 at 3.46 and 4 at 3.50 Å) [1 more Sb at 3.77 Å]", "Ni": "4 Sb at 2.62 Å, 4 Rh at 3.24 Å and 4 La at 3.38 Å", "Rh1": "4 Sb at 2.62 Å, 4 Ni at 3.24 Å and 4 La at 3.38 Å", "Rh2": "5 Sb at 2.61 Å and 4 La at 3.52 Å", "Sb1 and Sb2": "4 Rh at 2.61 Å, 4 Sb at 3.24 Å and 4 La at 3.50 Å", "Sb3": "3 Rh (1 at 2.61 and 2 at 2.62 Å), 2 Ni at 2.62 Å and 4 La at 3.46 Å [1 more La at 3.77 Å]"}, "lowest_mixture_of_other_formulas": [{"formula": "LaRh2Sb2", "space_group": "P4/nmm", "share_of_atoms": 0.5, "formation_energy_eV_per_atom": -0.944, "structure_is_by_analogy": true}, {"formula": "LaNiRhSb2", "space_group": "P4/nmm", "share_of_atoms": 0.5, "formation_energy_eV_per_atom": -0.843, "structure_is_from": "OQMD"}], "energy_above_that_mixture_meV_per_atom": 13}, "structure": {"cell": {"a": 4.576, "c": 10.29}, "sites": [["La", "2g", 0, 0.5, 0.2421], ["Ni", "1a", 0, 0, 0], ["Rh", "1b", 0.5, 0.5, 0], ["Rh", "2g", 0, 0.5, 0.6223], ["Sb", "1c", 0.5, 0.5, 0.5], ["Sb", "1d", 0, 0, 0.5], ["Sb", "2g", 0, 0.5, 0.8758]], "relaxed_in": "r²SCAN", "before_relaxation": {"source": "a calculated one from the Alexandria database", "space_group": "P-4m2", "cell": {"a": 4.591, "c": 10.391}, "sites": [["La", "2g", 0, 0.5, 0.2411], ["Ni", "1a", 0, 0, 0], ["Rh", "1b", 0.5, 0.5, 0], ["Rh", "2g", 0, 0.5, 0.624], ["Sb", "1c", 0.5, 0.5, 0.5], ["Sb", "1d", 0, 0, 0.5], ["Sb", "2g", 0, 0.5, 0.8749]]}}, "notes_on_the_results": {"notes": ["No lower state came from starting with parallel or opposed spins."]}, "run_times": {"relaxation_and_ground_state": ["The learned potential PET-OMat, first guess at the structure, which DFT may not use (10 atoms): 7 s on 4 vCPUs (AMD EPYC).", "r²SCAN single point, 8 runs: from 11 s (10 atoms, 144 k-points, light settings) to 57 s (20 atoms, 72 k-points, spin-polarised, light settings) on 4 vCPUs (AMD EPYC), summing to 4.2 min.", "r²SCAN single point (20 atoms, 72 k-points, spin-polarised, light settings): 33 s on 16 vCPUs (AMD EPYC).", "r²SCAN relaxation (10 atoms, 192 k-points, 4 steps): 11 s on 16 vCPUs (AMD EPYC).", "r²SCAN single point with band energies (10 atoms, 196 k-points, bands at 121 k-points): 12 s on 16 vCPUs (AMD EPYC).", "r²SCAN single point with density of states (10 atoms, 147 k-points, 1,176-point k-mesh for the density of states): 15 s on 16 vCPUs (AMD EPYC).", "r²SCAN+SOC single point with density of states (10 atoms, 147 k-points, 1,176-point k-mesh for the density of states): 49 s on 16 vCPUs (AMD EPYC).", "Together these used 49 vCPU-minutes."]}}